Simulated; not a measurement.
{"material": "amorphous SiO₂/largely crystalline HfO₂ with an oxide layer of 50% Ag and 50% Dy", "family": "dipole layers between amorphous silica and largely crystalline hafnia", "design": {"dopant": "Ag", "codopant": "Dy", "share": 50}, "added_cations_1e14_per_cm2": {"Ag": 3.63, "Dy": 3.63}, "method": "Learned potentials made this structure. NEP89 quenched the two films, and PET-MAD relaxed them, and then, with every mass set to 25 u, melted the middle of the stack at 5000 K, held it at 3200 K for 4.5 ps, cooled it to 1400 K in 9 ps and then to 100 K, and relaxed it. r²SCAN in our DFT code at 500 eV (PAW, Γ point, dipole correction) then relaxed it for up to 12 steps, towards 0.12 eV/Å. Atoms tagged 0 stayed where the potentials put them, and those tagged 2 moved as one body. The undoped stacks' and crystalline oxides' values were calculated beforehand in our DFT code, with the same PAW files. A threshold shift is the vacuum step of a blank, which is the same stack with a layer of HfO₂, less this stack's. The learned potential is poor for open 4f shells, so it melted Y in place of Dy, and only the DFT relaxation tells the two apart. There Dy is trivalent, with its 4f electrons held in the core, so their levels are left out of the gap.", "check_against_measurements": "This method missed its check: for six elements, differences between mean shifts were 0.32 V off, where 0.25 was allowed and predicting no change gives 0.44. That supports a large change's direction, and not its size. The other quantities are unchecked. No measured shift was compared for Ag. Measured with Dy alone, in other stacks: about −0.25 V from a 1 nm cap, of which an unknown share reached the interface (Van Elshocht et al., Journal of Vacuum Science and Technology B 27, 209, 2009).", "limits": "There is no silicon channel, gate metal or fixed charge, and the layer was put at the interface by hand. The potentials have no explicit long-range electrostatics. PET-MAD's energies favour large dipoles more than r²SCAN's do, so it probably exaggerates differences between layers. The slab's free faces can set its gap. The melt's height is fixed by an assumed volume for each oxide, which the added thickness mostly repeats.", "note": "This is one small glass. Its step scatters from glass to glass by 0.6 to 1.2 V, depending on the layer, so only the mean of many is a prediction. A state's shares are as our DFT code divides it among the atoms, and another division would give other shares.", "caution": "Some of these results are doubtful; see the notes after them.", "zero_of_the_shifts": "The blank only adds HfO₂ to HfO₂, which should shift nothing, yet its vacuum step lies 0.26 ± 0.05 V from that of the stack with no layer, for an unknown cause. So the zero of these shifts is unsure by about that much, and those from the blank were mostly more negative than the measured ones.", "threshold_shift_of_all_cells_V": {"mean": -0.834, "standard_error": 0.084, "cells": 120, "mean_from_the_stack_with_no_layer": -0.566}, "r2SCAN": {"vacuum_step_hafnia_less_silica_eV": 0.813, "slab_gap_eV": 2.197, "highest_filled_state_shares": {"O": 0.41, "Si": 0.0, "Hf": 0.02, "Dy": 0.01, "Ag": 0.56}, "lowest_empty_state_shares": {"O": 0.45, "Si": 0.07, "Hf": 0.0, "Dy": 0.01, "Ag": 0.46}, "threshold_shift_V": -1.267, "largest_force_left_eV_per_angstrom": 0.109, "dopants": {"Ag": {"effective_coordination_number": 2.99, "oxygen_bond_angstrom": 2.29, "share_of_its_oxygens_on_Si": 0.36, "share_of_its_oxygens_on_Hf": 0.64}, "Dy": {"effective_coordination_number": 4.67, "oxygen_bond_angstrom": 2.236, "share_of_its_oxygens_on_Si": 0.24, "share_of_its_oxygens_on_Hf": 0.76}}, "Si_O_Si_bridges": 46, "oxygens_on_one_Si": 4, "O_O_bonds": 0}, "structure_from_the_learned_potentials": {"cell_angstrom": [10.5, 10.5, 29.0], "elements": "O O Si Si Si O O O Si O O Si O O Si O Si O Si Si O O O O O Si O Si O O O O Si O Si Si O O Si O O O O Si O O O O O O Si O O Si O O O O O O Si O Si O Si Si O O O Si Si O O O O O O O Hf O O Hf O Hf O Hf Hf O Hf O Hf Hf O O Hf O O O Hf O O O O O O Hf O O Hf O O Hf O O Hf O Hf O Hf O Hf Hf Hf O Hf O Hf O O O Hf O O O O O O O O O Hf O O Hf Dy Ag Ag Dy O O Dy O O Dy O Ag O O O Ag", "tags": "1110001110011001101110100001111000000010001001111010111100111110101110002211112111212211122112112221222112211121111121111221221112121211221111121111111111111111", "positions_angstrom": [[4.929, 8.998, 10.572], [9.366, 0.867, 10.64], [0.65, 6.129, 11.196], [5.177, 0.056, 6.958], [10.236, 8.836, 7.344], [8.065, 0.122, 8.657], [3.472, 3.786, 12.12], [1.516, 0.139, 10.693], [6.314, 0.963, 12.704], [1.141, 4.42, 7.738], [4.697, 5.555, 5.778], [2.007, 3.281, 11.697], [7.928, 0.844, 12.982], [2.021, 5.082, 5.373], [1.091, 3.98, 6.171], [2.279, 9.636, 13.012], [2.525, 7.994, 12.96], [6.965, 6.523, 6.921], [9.076, 10.041, 9.769], [4.826, 4.991, 9.555], [1.078, 6.193, 9.618], [5.476, 10.496, 8.521], [7.991, 6.774, 9.319], [4.266, 1.364, 6.559], [8.49, 2.088, 6.928], [3.159, 6.142, 5.903], [2.283, 10.496, 5.588], [5.141, 0.018, 10.086], [1.062, 4.64, 11.784], [1.824, 2.667, 10.196], [4.863, 6.502, 10.108], [9.384, 10.019, 6.548], [2.674, 8.983, 6.101], [4.204, 9.258, 6.679], [2.622, 1.268, 6.571], [8.585, 3.684, 6.585], [8.774, 4.814, 7.765], [2.877, 6.382, 7.491], [2.323, 1.191, 9.732], [6.706, 0.15, 6.352], [2.934, 7.616, 5.22], [1.292, 8.655, 6.933], [10.425, 0.322, 12.899], [8.154, 0.487, 7.079], [1.854, 2.555, 5.993], [8.529, 8.921, 10.808], [3.248, 4.68, 9.372], [5.604, 0.029, 13.765], [5.602, 4.069, 10.685], [9.471, 7.399, 7.151], [5.085, 3.855, 12.283], [7.084, 4.106, 5.994], [6.794, 7.262, 11.642], [9.28, 1.302, 12.211], [6.24, 0.62, 11.096], [4.092, 7.56, 12.502], [10.009, 3.853, 5.738], [5.543, 4.683, 8.141], [1.864, 1.922, 12.646], [9.512, 6.436, 11.369], [8.222, 7.337, 10.82], [5.434, 5.074, 13.219], [1.446, 0.358, 12.313], [2.164, 1.002, 8.131], [5.203, 7.575, 11.268], [2.068, 5.464, 8.554], [9.455, 2.886, 12.305], [3.853, 0.994, 10.214], [5.797, 2.506, 12.805], [8.352, 6.4, 7.784], [6.032, 5.204, 6.668], [10.206, 9.215, 8.925], [9.448, 3.334, 22.136], [1.943, 10.194, 21.517], [5.356, 9.189, 19.058], [2.189, 7.044, 17.858], [9.714, 6.146, 15.032], [0.36, 8.603, 16.023], [3.385, 8.595, 21.966], [7.748, 7.091, 18.357], [7.577, 4.794, 20.14], [8.642, 9.145, 18.429], [10.027, 8.678, 23.78], [5.923, 3.697, 20.671], [1.973, 1.599, 23.442], [3.154, 1.558, 21.779], [3.622, 8.533, 18.207], [5.08, 5.706, 20.88], [6.256, 3.227, 16.956], [4.202, 3.376, 21.932], [8.76, 1.415, 21.931], [0.723, 0.055, 19.847], [2.806, 8.26, 20.058], [6.884, 4.75, 22.676], [6.067, 10.412, 20.788], [2.375, 3.228, 18.0], [9.839, 7.028, 21.895], [7.286, 7.741, 23.707], [6.01, 6.614, 22.755], [10.076, 3.43, 18.086], [9.954, 10.169, 21.641], [1.578, 3.55, 21.642], [2.054, 8.646, 23.596], [6.949, 2.011, 21.2], [10.478, 8.587, 19.502], [0.7, 6.921, 23.356], [1.797, 6.81, 21.657], [10.073, 1.723, 20.185], [6.205, 7.313, 19.73], [2.388, 5.113, 19.743], [1.966, 5.025, 23.665], [3.687, 1.736, 18.462], [7.565, 3.037, 18.455], [4.739, 6.731, 18.312], [8.94, 1.73, 17.561], [3.667, 9.333, 16.372], [8.793, 5.238, 21.897], [4.712, 1.355, 20.104], [0.962, 3.455, 19.615], [7.58, 4.893, 16.731], [0.999, 6.84, 19.586], [3.097, 5.171, 21.956], [0.585, 3.383, 23.336], [2.349, 5.24, 16.064], [8.456, 8.537, 22.302], [9.969, 1.418, 23.624], [0.828, 6.698, 16.061], [10.218, 5.141, 20.143], [7.565, 1.928, 16.095], [7.453, 10.331, 22.3], [3.485, 5.095, 17.83], [9.99, 5.208, 23.677], [7.785, 0.414, 18.649], [5.47, 8.386, 21.518], [7.496, 6.883, 21.353], [4.906, 3.651, 18.786], [4.015, 6.761, 23.017], [4.381, 0.018, 22.204], [2.117, 1.745, 20.025], [7.638, 8.974, 20.208], [8.683, 4.926, 18.448], [4.94, 1.51, 16.944], [4.849, 4.621, 16.34], [0.761, 10.268, 23.23], [5.72, 9.89, 15.81], [9.584, 4.348, 13.92], [1.086, 3.423, 15.767], [7.783, 6.943, 15.969], [2.436, 10.449, 18.36], [1.459, 7.332, 11.917], [4.37, 6.144, 14.757], [5.85, 7.593, 15.291], [10.226, 0.06, 18.006], [1.36, 10.368, 16.354], [0.018, 1.562, 15.952], [7.952, 3.937, 11.064], [10.289, 6.239, 17.817], [7.851, 9.122, 16.513], [2.377, 7.292, 14.388], [8.939, 0.024, 15.061]]}, "structure_after_r2SCAN": {"cell_angstrom": [10.5, 10.5, 29.0], "elements": "O O Si Si Si O O O Si O O Si O O Si O Si O Si Si O O O O O Si O Si O O O O Si O Si Si O O Si O O O O Si O O O O O O Si O O Si O O O O O O Si O Si O Si Si O O O Si Si O O O O O O O Hf O O Hf O Hf O Hf Hf O Hf O Hf Hf O O Hf O O O Hf O O O O O O Hf O O Hf O O Hf O O Hf O Hf O Hf O Hf Hf Hf O Hf O Hf O O O Hf O O O O O O O O O Hf O O Hf Dy Ag Ag Dy O O Dy O O Dy O Ag O O O Ag", "tags": "1110001110011001101110100001111000000010001001111010111100111110101110002211112111212211122112112221222112211121111121111221221112121211221111121111111111111111", "positions_angstrom": [[4.971, 8.997, 10.538], [9.417, 0.896, 10.591], [0.677, 6.143, 11.182], [5.177, 0.056, 6.958], [10.236, 8.836, 7.344], [8.065, 0.122, 8.657], [3.46, 3.777, 12.152], [1.552, 0.103, 10.659], [6.356, 0.935, 12.653], [1.141, 4.42, 7.738], [4.697, 5.555, 5.778], [2.0, 3.27, 11.698], [7.966, 0.868, 12.913], [2.021, 5.082, 5.373], [1.091, 3.98, 6.171], [2.332, 9.616, 12.983], [2.595, 7.974, 12.912], [6.965, 6.523, 6.921], [9.089, 10.058, 9.767], [4.828, 4.973, 9.555], [1.08, 6.21, 9.595], [5.476, 10.496, 8.521], [8.02, 6.812, 9.305], [4.266, 1.364, 6.559], [8.49, 2.088, 6.928], [3.159, 6.142, 5.903], [2.283, 10.496, 5.588], [5.162, 0.026, 10.084], [1.085, 4.652, 11.748], [1.84, 2.662, 10.188], [4.916, 6.489, 10.076], [9.384, 10.019, 6.548], [2.674, 8.983, 6.101], [4.204, 9.258, 6.679], [2.622, 1.268, 6.571], [8.585, 3.684, 6.585], [8.774, 4.814, 7.765], [2.877, 6.382, 7.491], [2.342, 1.188, 9.734], [6.706, 0.15, 6.352], [2.934, 7.616, 5.22], [1.292, 8.655, 6.933], [10.448, 0.247, 12.818], [8.154, 0.487, 7.079], [1.854, 2.555, 5.993], [8.548, 8.948, 10.813], [3.245, 4.686, 9.372], [5.654, -0.059, 13.646], [5.562, 3.995, 10.648], [9.471, 7.399, 7.151], [5.076, 3.808, 12.248], [7.084, 4.106, 5.994], [6.836, 7.266, 11.611], [9.331, 1.289, 12.173], [6.289, 0.646, 11.033], [4.146, 7.545, 12.439], [10.009, 3.853, 5.738], [5.543, 4.683, 8.141], [1.877, 1.883, 12.608], [9.552, 6.47, 11.356], [8.265, 7.358, 10.81], [5.535, 5.059, 13.088], [1.481, 0.319, 12.28], [2.164, 1.002, 8.131], [5.257, 7.572, 11.226], [2.068, 5.464, 8.554], [9.579, 2.857, 12.3], [3.872, 0.998, 10.21], [5.781, 2.461, 12.788], [8.352, 6.4, 7.784], [6.032, 5.204, 6.668], [10.206, 9.215, 8.925], [9.686, 3.234, 21.921], [2.18, 10.094, 21.302], [5.6, 9.089, 18.816], [2.406, 6.965, 17.654], [9.888, 6.157, 14.845], [0.54, 8.54, 15.916], [3.623, 8.494, 21.751], [7.976, 6.98, 18.147], [7.808, 4.676, 19.922], [8.888, 9.052, 18.232], [10.265, 8.578, 23.566], [6.16, 3.593, 20.486], [2.211, 1.499, 23.227], [3.392, 1.458, 21.564], [3.847, 8.438, 18.01], [5.318, 5.612, 20.664], [6.477, 3.133, 16.744], [4.44, 3.276, 21.717], [8.998, 1.315, 21.717], [0.959, -0.036, 19.65], [3.045, 8.161, 19.85], [7.122, 4.65, 22.462], [6.302, 10.31, 20.592], [2.603, 3.12, 17.788], [10.077, 6.928, 21.68], [7.524, 7.641, 23.492], [6.248, 6.514, 22.541], [10.31, 3.329, 17.867], [10.191, 10.069, 21.426], [1.816, 3.45, 21.428], [2.292, 8.546, 23.381], [7.187, 1.908, 20.983], [10.718, 8.492, 19.295], [0.937, 6.82, 23.141], [2.034, 6.71, 21.442], [10.327, 1.64, 19.986], [6.43, 7.208, 19.519], [2.617, 5.021, 19.525], [2.203, 4.925, 23.45], [3.922, 1.647, 18.268], [7.802, 2.935, 18.209], [4.963, 6.629, 18.092], [9.168, 1.637, 17.317], [3.87, 9.248, 16.175], [9.031, 5.138, 21.682], [4.952, 1.258, 19.899], [1.182, 3.35, 19.406], [7.809, 4.791, 16.51], [1.228, 6.745, 19.399], [3.334, 5.07, 21.742], [0.823, 3.282, 23.122], [2.55, 5.161, 15.887], [8.693, 8.437, 22.087], [10.207, 1.317, 23.409], [1.014, 6.632, 15.91], [10.445, 5.033, 19.942], [7.758, 1.816, 15.864], [7.69, 10.231, 22.085], [3.706, 4.994, 17.645], [10.227, 5.108, 23.462], [8.037, 0.32, 18.419], [5.708, 8.286, 21.304], [7.731, 6.783, 21.132], [5.133, 3.547, 18.576], [4.253, 6.661, 22.802], [4.619, -0.082, 21.989], [2.359, 1.655, 19.813], [7.867, 8.874, 19.988], [8.91, 4.822, 18.241], [5.15, 1.407, 16.733], [5.057, 4.531, 16.128], [0.999, 10.167, 23.015], [5.93, 9.836, 15.702], [9.674, 4.274, 13.942], [1.312, 3.328, 15.583], [7.943, 6.861, 15.806], [2.675, 10.344, 18.176], [1.508, 7.341, 11.875], [4.51, 6.127, 14.668], [6.03, 7.542, 15.118], [10.48, -0.001, 17.813], [1.603, 10.288, 16.191], [0.24, 1.464, 15.725], [7.878, 3.971, 11.44], [10.514, 6.13, 17.641], [8.039, 9.02, 16.347], [2.492, 7.248, 14.318], [9.222, -0.228, 14.926]]}, "notes_on_the_results": {"known_limit": "Where our DFT code holds a lanthanide's 4f shell in the core, it uses pslibrary's PAW files with an added f projector. That projector was set by agreement with VASP, so a repeat in VASP isn't wholly independent. "}, "run_times": ["melt and quench of 2 cells with the learned potential PET-MAD, 64 runs (160 atoms): 2,062 to 4,887 s each on 4 vCPUs (AMD EPYC, Intel Xeon).", "r²SCAN relaxation in our DFT code, 120 runs (160 atoms): 135 to 909 s each on 16 vCPUs (AMD EPYC, Intel Xeon).", "HSE06 single point in our DFT code, 3 runs (160 atoms): 547 to 818 s each on 16 vCPUs (AMD EPYC)."]}